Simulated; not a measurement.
{"formula": "NiTe2Se2", "space_group": "C2/m", "property": "plasma frequency and Fermi velocity", "method": {"name": "r²SCAN+rVV10", "program": "The DFT code and BoltzTraP2 26.3.1", "known_error": "In our tests on 28 metals, its plasma frequencies missed the measured ones by 13% in the median and were mostly too high, most of all in the magnets Fe and FeSn, at 1.7 and 2.6 times the measured."}, "notes": ["BoltzTraP2 interpolated the bands from 437 irreducible k-points. The sums over the Fermi surface are at 300 K, without spin–orbit coupling. The plasma frequency is Drude's, unscreened. All electrons are taken to have one mean free path λ, which isn't calculated. Correlations that make electrons heavier are left out.", "These are the figures of the magnetic order that is given, and can change much with that order."], "caution": "The crystal's structure or ground state is in some doubt; see the notes after the results.", "structure": {"cell": {"a": 10.158, "b": 3.88, "c": 6.453, "beta": 95.17}, "sites": [["Ni", "2a", 0, 0, 0], ["Te", "4i", 0.3912, 0, 0.7805], ["Se", "4i", 0.1449, 0, 0.7282]], "relaxed_in": "r²SCAN+rVV10", "starting_structure": "a calculated one from the Alexandria database"}, "values": {"plasma_frequency_eV": 3.15, "rms_fermi_velocity_1e5_m_per_s": 4.69, "resistivity_times_mean_free_path_1e-16_ohm_m2": 25.9, "lowest_plasma_frequency_eV": 2.57, "highest_plasma_frequency_eV": 3.63, "resistivity_times_mean_free_path_along_best_axis_1e-16_ohm_m2": 19.1, "resistivity_times_mean_free_path_along_worst_axis_1e-16_ohm_m2": 37.6, "spin_polarisation_of_current_percent": 28}, "ground_state": {"method": "r²SCAN+rVV10", "program": "dft", "energy_above_hull_meV_per_atom": 107, "magnetic_order": "ferromagnetic", "kind_of_order_is_decided_in_this_method": false}, "notes_on_the_results": {"notes": ["The plasma frequency is 3.63 eV normal to the bc plane, 3.15 along b and 2.57 along c, with a root mean square of 3.15.", "The resistivity times λ is 19.1 × 10⁻¹⁶ Ω m² normal to the bc plane, 27.2 along b and 37.6 along c, with a harmonic mean of 25.9.", "The mean plasma frequency is 2.52 eV for the majority spin and 1.88 eV for the minority spin, which add in squares. In these sums the two spins have 0.30 and 0.14 states per eV and atom, with root-mean-square velocities of 4.52 and 5.02 × 10⁵ m/s. With one relaxation time, the current's spin polarisation is 28%, in favour of the majority spin.", "The remaining notes are on the crystal's structure and ground state.", "The magnetic order is undecided, since the lowest states are too close to rank with confidence. DFT often gives a metal weak moments that the real one lacks, so this one's may not be real."]}, "run_times": {"this_property": ["r²SCAN+rVV10 single point with band energies, 3 runs (5 atoms, 750 k-points, spin-polarised): from 19 s (bands at 437 k-points) to 21 s (bands at 164 k-points) on 16 vCPUs, summing to 60 s.", "BoltzTraP2, band interpolation and Boltzmann transport, 2 runs (5 atoms, 8 bands): 5 s (164 irreducible k-points) and 7 s (437 irreducible k-points) on 4 vCPUs (AMD EPYC).", "Together these used 17 vCPU-minutes."]}}